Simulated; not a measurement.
{"formula": "TaW7", "space_group": "P4/mmm", "property": "surface energy and work function", "of": {"face": "(1 0 1)", "terminations": ["half a plane of W, with TaW at 0.91 Å beneath it as cut", "half a plane of W, with 2 W at 0.91 Å and 2 W at 1.83 Å beneath it as cut"]}, "method": {"name": "r²SCAN on a slab", "program": "dft", "known_error": "In our r²SCAN tests, work functions were 0.2 eV too low on average and up to 0.7 (37 faces of 16 crystals), and five elements' mean surface energies within 21% of measurement; compounds' are untested."}, "notes": ["The surface stress is rough: in our test on one face of a metal, it went from 0.8 to 1.9 N/m with the mesh and the thickness.", "The cut leaves half of one plane on each side, and a face that ends in a whole plane can have very different values.", "The cut breaks 48.5 W–W (2.75 to 3.22 Å) and 20.0 Ta–W (2.77 to 3.19 Å) bonds per nm², for the two new faces together.", "The slab's two sides differ, so its energy and stress are their means, and any pair of numbers is in the order of the terminations.", "The slab is bare and stoichiometric. A learned potential (PET-OMat) chose its cut and starting positions, from which r²SCAN relaxed it, with its middle held. A reconstruction may have been missed, and no other thickness was tried.", "The values leave out spin–orbit coupling."], "structure": {"cell": {"a": 4.498, "c": 6.374}, "sites": [["Ta", "1a", 0, 0, 0], ["W", "1b", 0, 0, 0.5], ["W", "1c", 0.5, 0.5, 0], ["W", "1d", 0.5, 0.5, 0.5], ["W", "4i", 0, 0.5, 0.2524]], "relaxed_in": "r²SCAN", "starting_structure": "a calculated one from the Open Quantum Materials Database", "slab": {"atoms": 24, "thickness_A": 11.0, "surface_cell": {"a": 4.5, "b": 7.8, "gamma": 90.0}}}, "values": {"mean_surface_energy_J_per_m2": 3.91, "work_function_eV": [3.96, 4.14], "mean_tensile_surface_stress_averaged_over_directions_N_per_m": 2.5, "outer_atoms_move_out_from_slab_middle_A": [{"W": -0.31}, {"W": -0.31}]}, "ground_state": {"method": "r²SCAN", "program": "dft", "energy_above_hull_meV_per_atom": 2, "magnetic_order": "none"}, "notes_on_the_results": {"notes": ["Another cut of this face gives 3.86 J/m², as the mean of its two sides.", "Another cut of this face gives 3.93 J/m²."]}, "run_times": {"this_property": ["The learned potential PET-OMat, first guess at the structure, which DFT may not use (8 atoms): 9 s on 4 vCPUs (AMD EPYC).", "The learned potential PET-OMat, screening and relaxations of candidate slabs, 4 runs (at most 112 atoms): from 16 s (1 face) to 87 s (13 faces) on 16 vCPUs, summing to 2.8 min.", "r²SCAN relaxation in a fixed cell (24 atoms, 54 k-points, cell with vacuum, 5 steps): 4 s on one H100 GPU.", "r²SCAN relaxation in a fixed cell, 5 runs (cell with vacuum): from 15 s (16 atoms, 81 k-points, 4 steps) to 2.1 min (48 atoms, 25 k-points, 6 steps) on 16 vCPUs (AMD EPYC), summing to 6.0 min.", "r²SCAN single point, 5 runs: from 23 s (8 atoms, 1,755 k-points) to 2.8 min (24 atoms, 117 k-points, cell with vacuum) on 4 vCPUs, summing to 5.7 min.", "r²SCAN single point, 6 runs: from 20 s (16 atoms, 1,001 k-points) to 1.7 min (48 atoms, 49 k-points, cell with vacuum) on 16 vCPUs (AMD EPYC), summing to 5.7 min.", "Together these used 4.3 vCPU-hours and 4 s of an H100.", "These runs were for 6 cuts of its faces together."]}}